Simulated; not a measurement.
{"formula": "AgInS2", "space_group": "R-3m", "property": "point defect", "of": {"defect": "Sn on In's site"}, "method": {"name": "DD-RSH-CAM supercell at one k-point, with the atoms held where r²SCAN left them after a search in PBEsol, and corrected for its size", "program": "VASP 6.6.1, with our DFT code for the band gap and the permittivities, and pydefect 0.10.1 for the correction", "known_error": "Seventeen donors' levels were 0.19 eV from measured ones on average, but the six deeper than 0.1 eV were 0.4 off and the worst 1.7."}, "notes": ["Charges from +1 to −1 were calculated, in a supercell of 48 atoms whose images lie 10.2 Å apart. There, at one mean-value k-point, away from Γ, VASP relaxed eight defect structures with PBEsol, and then, with r²SCAN, the best at each charge that the defect held. A relaxation stops, often at its first step in the second functional, once it is predicted to gain under 4 meV more in the first or 8 meV in the second, and that gain is counted. One that runs out of steps may have up to 50 meV left. The size correction (after Kumagai and Oba) uses a static permittivity of 17 to 28 by axis. Across a direct gap of only 0.43 eV that permittivity may be too large, and so the correction too small.", "Only the nearest neighbours are listed, so longer bonds may be left out.", "The remaining notes are on the crystal's structure and ground state.", "The measured crystal that matches it was made under high pressure, and may be only metastable at normal pressure.", "A real form can lie above another if it is made at high pressure or temperature. DFT can also misrank two forms, as r²SCAN puts rutile above anatase, and hcp Co above bcc.", "r²SCAN puts Cu's and Ag's filled d levels too high, so such a compound's gap is typically 0.6 to 1.1 eV too narrow, and can close."], "caution": "Some of these results are doubtful; see the notes after them.", "structure": {"cell": {"a": 3.787, "c": 19.266}, "sites": [["Ag", "3a", 0, 0, 0], ["In", "3b", 0, 0, 0.5], ["S", "6c", 0, 0, 0.2442]], "relaxed_in": "r²SCAN", "starting_structure": "a calculated one from the Materials Project"}, "values": {"host_band_gap_eV": 1.16, "stable_charges": [1, 0], "further_charges_may_be_stable": true, "transition_levels": [{"charges": "+1/0", "above_valence_band_eV": null, "below_conduction_band_eV": null}]}, "ground_state": {"method": "r²SCAN", "program": "our DFT code", "energy_above_hull_meV_per_atom": 44, "magnetic_order": "none"}, "notes_on_the_results": {"notes": ["VASP then ran DD-RSH-CAM on three of the defect's structures and on the perfect cell, with the atoms held. Those are the states that were stable in r²SCAN or might become so, and the hybrid hasn't tested any other charge. The valence-band top is the perfect cell's highest level, moved by r²SCAN's step from its k-point to the true top, and the gap of 1.2 eV is DD-RSH-CAM's by our DFT code. DD-RSH-CAM's share of exact exchange falls from 100% at short range to 11% at long range, which is the inverse of the crystal's electronic permittivity, and is half way between at 0.4 Å.", "As the Fermi level rises through the gap, the defect's charge goes from +1 to 0. (+1/0) isn't settled: at a charge of 0, not every starting structure settled in the search for a distortion that traps its electron. It isn't known whether the defect can turn negative.", "Counting from the valence-band top, the study from r²SCAN's energies, in HSE06's gap of 0.9 eV, has (+1/0) not settled.", "At a charge of +1, it has 6 S at 2.60 Å, where In had 6 S at 2.65 Å.", "These further numbers aren't settled. By DD-RSH-CAM's own states, at +1, 0 and −1, (+1/0) lies 0.10 eV inside the conduction band. The energy of so spread an electron depends on the cell. At its one k-point, the perfect crystal's lowest empty level lies 0.62 eV above the conduction-band bottom, and the electron gains up to 0.20 eV by exchange with itself.", "The remaining notes are on the crystal's structure and ground state.", "The crystal lies 44 meV per atom above another structure of this formula, a measured one (COD 1509402) in space group I-42d."]}, "run_times": {"this_property": ["Our DFT code, r²SCAN DFPT permittivity and Born charges with their ground state (4 atoms, 500 k-points, 2,916-point k-mesh for the density and further k-points of its own for the field's response): 25 s on 16 vCPUs (AMD EPYC).", "Our DFT code, RPA@r²SCAN dielectric matrix at one q-point with its ground state (4 atoms, 4 k-points, 716 empty bands, 150 eV screening cutoff): 6 s on 4 vCPUs (AMD EPYC).", "Our DFT code, DD-RSH-CAM single point (4 atoms, 196 k-points): 28 s on 16 vCPUs (Intel Xeon).", "Our DFT code, DD-RSH-CAM's screened stand-in single point with band energies (4 atoms, 196 k-points, bands at 2 k-points): 25 s on 16 vCPUs (AMD EPYC).", "Our DFT code, r²SCAN single point (4 atoms, 108 k-points): 2 s on 4 vCPUs (AMD EPYC).", "Our DFT code, HSE06 single point with band energies (4 atoms, 196 k-points, bands at 2 k-points): 20 s on 16 vCPUs (AMD EPYC).", "Our DFT code, HSE06 single point (4 atoms, 196 k-points): 10 s on 16 vCPUs (AMD EPYC).", "Our DFT code, r²SCAN single point with band energies (4 atoms, 256 k-points, bands at 4 k-points): 3 s on 4 vCPUs (AMD EPYC).", "Our DFT code, r²SCAN DFPT Γ-point phonons, permittivity and Born charges with their ground state (4 atoms, 500 k-points, 2,916-point k-mesh for the density and further k-points of its own for the field's response): 32 s on 16 vCPUs (AMD EPYC).", "pydefect, finite-size charge corrections, 10 runs: 2 to 3 s each on 4 vCPUs, summing to 22 s.", "Its runs, timed or not, include those on the perfect crystal, and the semilocal search for the defect's structures."]}}